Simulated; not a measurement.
{"formula": "CoVTe2", "space_group": "P2_1/c", "property": "band gap", "method": {"name": "HSE06, without phonons or spin–orbit coupling", "program": "dft", "known_error": "In our tests on 44 magnetic insulators of 3d metals, HSE06 missed the measured gap, mostly an edge of absorption, by 0.7 eV on average, and was usually too wide."}, "notes": ["Whether the gap is direct is judged in the zone of the magnetic cell, which is twice as large as the crystal's primitive cell and folds its bands.", "Spin–orbit coupling, which is left out, may narrow or close this gap.", "In our tests on 257 tellurides, it took 0.2 eV off the gap in the median, and up to 0.6.", "HSE06 can open a false gap in a magnetic chalcogenide, pnictide or intermetallic compound of V, Cr, Fe, Co or Ni that is really a metal, or make a real gap far too wide: in one of our tests three times the measured one.", "HSE06 with spin–orbit coupling isn't set up here for magnets.", "The remaining notes are on the crystal's structure and ground state.", "r²SCAN+rVV10 can give a metal moments that are too large, or that the real one lacks, and can choose the wrong order.", "r²SCAN puts the magnetic metals Cr, Fe and Co too low in energy beside many of their compounds, so this crystal's energy above the hull may be too high."], "structure": {"cell": {"a": 8.13, "b": 6.304, "c": 7.93, "beta": 116.7}, "sites": [["Co", "4e", 0.113, 0.1347, 0.0569], ["V", "4e", 0.0193, 0.5286, 0.809], ["Te", "4e", 0.2175, 0.7362, 0.1397], ["Te", "4e", 0.3048, 0.2473, 0.3982]], "relaxed_in": "r²SCAN+rVV10", "starting_structure": "a calculated one from the Open Quantum Materials Database"}, "values": {"band_gap_eV": 0.39, "gap_type": "indirect, but nearly direct", "least_direct_gap_eV": 0.4, "band_gap_with_spin_orbit_eV": null}, "ground_state": {"method": "r²SCAN+rVV10", "program": "dft", "energy_above_hull_meV_per_atom": 99, "band_gap_eV": 0.0, "band_gap_with_spin_orbit_eV": 0.0, "magnetic_order": "antiferromagnetic"}, "run_times": {"this_property": ["HSE06 single point with band energies, 3 runs (32 atoms, 12 k-points, spin-polarised): from 97 s (bands at 5 k-points) to 2.5 min (bands at 9 k-points) on 32 vCPUs, summing to 6.0 min.", "PBEsol+U single point, 4 runs (32 atoms, 4 k-points, spin-polarised): 22 to 34 s each on 4 vCPUs (Intel Xeon), summing to 2.0 min.", "PBEsol+U search for the lowest filling of the orbitals (32 atoms, 4 k-points, spin-polarised, light settings): 1.8 min on 16 vCPUs (AMD EPYC).", "PBEsol+U single point (32 atoms, 4 k-points, spin-polarised): 97 s on 4 vCPUs (Intel Xeon).", "Together these used 3.9 vCPU-hours."]}}